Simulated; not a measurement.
{"formula": "BaSnO3", "space_group": "Pm-3m", "property": "the elastic constants, and the bulk, shear and Young's moduli", "method": {"name": "small strains, starting from the crystal as relaxed in PBEsol", "program": "our DFT code", "run_in": "PBEsol", "as_run": ["Our DFT code strained the relaxed crystal, in PBEsol."], "in_general": "The cell is strained slightly along each independent direction, its atoms are relaxed, and the elastic constants are read from the stresses, in the ground state's own method and magnetic order. The moduli are Hill's means for a dense polycrystal at 0 K. They say how a perfect crystal gives at first, and nothing of when it yields or breaks. Our DFT code, VASP or ABINIT gives the forces and stresses, and our own scripts fit the constants to them. Outside our DFT code they also relax the atoms, and they correct VASP's stress for its cutoff."}, "notes": ["Our DFT code strained the relaxed crystal, in PBEsol."], "values": {"bulk_modulus_in_GPa": 151, "shear_modulus_in_GPa": 97, "Young's_modulus_in_GPa": 239}, "structure": {"cell": {"a": 4.122}, "sites": [["Ba", "1a", 0, 0, 0], ["Sn", "1b", 0.5, 0.5, 0.5], ["O", "3c", 0, 0.5, 0.5]], "relaxed_in": "PBEsol", "starting_structure": "a measured one from the Crystallography Open Database"}, "notes_on_the_results": {"notes": ["Elastic constants in GPa (atoms relaxed under strains of about 1%): C₁₁ = 285, C₁₂ = 84.7, C₄₄ = 94.7.", "A polycrystal, by Hill's mean: bulk modulus 151 GPa, shear modulus 96.7 GPa, Young's modulus 239 GPa, Poisson's ratio 0.24."]}, "run_times": {"this_calculation": ["Our DFT code, PBEsol relaxation in a fixed cell for the elastic constants, 2 runs (5 atoms, 686 k-points, 1 step): 5 to 13 s each on 4 vCPUs (Intel Xeon)."]}}